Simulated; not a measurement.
{"film": "amorphous SiO₂ of low density", "guest": "Ta", "charge": "0", "method": "Plane-wave PAW DFT in our DFT code, at Γ, in fixed periodic cells with one added atom of the guest. Many starts were proposed by a learned potential, and r²SCAN found every structure here, with a cutoff of 330 eV, coarse grids and a held total spin. Energies are single points at those structures, with a free spin and the program's search for lower electronic states, in r²SCAN, r²SCAN+rVV10 and PBEsol at 570 eV, and in HSE06 and DD-PBE0 at 510 eV. (The cutoffs are smooth, and the program's warnings quote their upper ends, 10% higher.) Another method may prefer another site, spin or path than r²SCAN's. DD-PBE0 is PBE0 with 1/ε∞ of exact exchange, here 0.51. A full shell with a wide gap was tested for a magnetic state only in r²SCAN. There is no spin–orbit coupling, and no thermal or zero-point term. A cell's highest filled and lowest empty Kohn–Sham levels are given where they lie at the guest, shifted for its images, which can put them outside the gap.", "cells": "The film is modelled by 5 periodic cells, with no surface, which were chosen from 12 for a low energy and a wide gap. Each was built from chosen groups, with no dangling bond, by Wooten, Winer and Weaire's bond switching on our own rough springs, at a chosen 1.8 g/cm³, so its chemistry is assumed, and a deposited film has more defects. The learned potential PET-MAD-S 1.6 then relaxed each, with or without a brief anneal, and kept whichever of 60 or more local disturbances lowered it, and r²SCAN+rVV10 relaxed it to zero stress. This record uses 2 of them.", "check_against_measurements": "This film and charge haven't been checked. In the method's main check, which it missed, singly charged ions' barriers in SiO₂ and As₂Se₃ were about a quarter too low. Six looser comparisons were from 56% too low to 31% too high, and four disputed or doubtful measurements were missed by factors of 2 to 9.", "known_errors": "Cells' barriers scatter by a median 21% of their mean. A missed chain leaves a barrier too high, and a missed site too low. Searched twice as hard from another seed, 11 barriers under 2.8 eV moved by a mean of 7% (37% at worst). Higher ones are usually too high: 11 moved by a mean of 12% (39% at worst), mostly downwards. The RPA, at r²SCAN's structures, differed from 113 full shells' barriers by a mean of 4%, and VASP's r²SCAN from 14 barriers by 1%. In cells four times as large, 9 barriers at charge +1 moved by a mean of 1.4%, and 3 other saddles weren't found again. Real films have rarer and deeper traps, and other defects, than a few small cells do.", "film_alone": {"atoms_in_a_cell": {"Si": 36, "O": 72}, "density_g_per_cm3": 1.97, "r²SCAN_permittivity_at_Γ_as_a_median_of_three_cells": {"static": 3.31, "optical": 1.98}, "gap_at_Γ_eV": {"r²SCAN": 6.48, "r²SCAN+rVV10": 6.36, "PBEsol": 5.73, "HSE06": 7.53, "DD-PBE0": 10.99}}, "definitions": "A cell's barrier is the highest top on the lowest chain of hops found that takes the guest from its lowest site to a site at least 10 Å away, and counts from the lowest site. The search, in r²SCAN, pulled the guest from the low sites in many directions, ran elastic bands between some of them, converged the saddles that mattered, and relaxed to both sides of each. The other methods were run only at the first site and r²SCAN's one or two highest tops, so they can miss their own highest. It's that atom's own barrier, with no field and no other defect. The charge is the whole cell's, and the barrier has no correction for its images. The film's strain energy is that of its atoms as they stand, with the guest taken away, over the untouched film. Its lasting change compares the last site with the first, each emptied and relaxed. Two of the film's atoms count as bonded up to 0.33 Å over their covalent radii's sum, unless both are Si, Ge, B or P and they share two or more N, O or C neighbours. A bond is listed as broken or made only if their distance also changes by over 0.5 Å, and a metal's contacts with metals, Si or Ge aren't listed.", "this_charge's_mean_energy_over_the_stablest_at_mid-gap_eV": {"r²SCAN": 0.08, "HSE06": 0.55}, "mean_barrier_eV": {"r²SCAN": 4.06, "r²SCAN+rVV10": 4.09, "PBEsol": 3.74, "HSE06": 4.07, "DD-PBE0": 4.57}, "methods_spread_percent_of_r²SCAN's": 20, "methods_agree_on_the_cells'_order": false, "rates": {"about": "log₁₀ of the rate a second of such a move, from each method's mean barrier, with an assumed prefactor of 10¹³ a second, no field, and the film and the charge unchanged. An error of 0.2 eV is 1.5 powers of ten at 400 °C.", "100 °C": {"r²SCAN": -41.8, "r²SCAN+rVV10": -42.2, "PBEsol": -37.5, "HSE06": -42.0, "DD-PBE0": -48.7, "r²SCAN's_slowest_and_fastest_cells": [-42.8, -40.8]}, "400 °C": {"r²SCAN": -17.4, "r²SCAN+rVV10": -17.6, "PBEsol": -15.0, "HSE06": -17.5, "DD-PBE0": -21.2, "r²SCAN's_slowest_and_fastest_cells": [-18.0, -16.8]}}, "by_cell": {"cell 1": {"search": "8 paths that a learned potential proposed, 449 pulls (168 of them drawing together atoms of the film that had lost a bond) and 14 bands met 294 sites and 42 converged saddles, in 22,386 force calls, of which the last 7,862 gained little or nothing.", "barrier_eV": {"r²SCAN": 4.13, "r²SCAN+rVV10": 4.19, "PBEsol": 3.69, "HSE06": 4.14, "DD-PBE0": 4.83}, "r²SCAN": {"lowest_site": {"film's_bonds_changed": {"broken": {"Si–O": 3}}, "neighbours_Å": "O 1.88, O 1.92, O 1.92, O 2.16, Si 2.49", "guest's_Bader_charge_e": 2.22, "cell's_moment_μB": 1.0, "guest's_Hirshfeld_moment_μB": 0.27, "highest_filled_level": {"over_the_film's_valence_edge_eV": 3.7, "share_on_the_guest": 0.21}, "lowest_empty_level": {"over_the_film's_valence_edge_eV": 5.1, "share_on_the_guest": 0.32}, "film's_strain_energy_eV": 14.53, "atoms_within_3.6_Å_of_the_guest_xyz": "O 0.34 1.61 -0.90; O -1.82 -0.50 -0.34; O 0.55 0.33 1.80; O 0.37 -2.13 0.12; Si 1.56 -1.53 -1.19; Si 0.33 1.39 3.01; Si -2.75 -1.71 -0.88; Si 0.47 2.39 -2.31; Si 0.48 -3.22 1.33"}, "highest_top": {"distance_from_the_lowest_site_Å": 5.2, "film's_bonds_changed_since_then": {"broken": {"Si–O": 3}, "made": {"Si–O": 3}}, "neighbours_Å": "O 1.73, O 1.89, Si 2.53, Si 3.26", "guest's_Bader_charge_e": 1.88, "cell's_moment_μB": 1.0, "guest's_Hirshfeld_moment_μB": 0.8, "highest_filled_level": {"over_the_film's_valence_edge_eV": 3.13, "share_on_the_guest": 0.49}, "lowest_empty_level": {"over_the_film's_valence_edge_eV": 4.47, "share_on_the_guest": 0.58}, "film's_strain_energy_eV": 14.24, "atoms_within_3.6_Å_of_the_guest_xyz": "O -0.41 -1.27 1.09; O 0.44 1.77 0.49; Si -1.91 0.72 -1.51; Si 0.40 3.20 -0.30; Si -3.00 0.80 0.98; O -1.86 0.16 -3.06"}, "hops": [{"top_eV": 2.78, "neighbours_at_the_top_Å": "O 1.92, O 1.96, Si 2.37, O 2.55, O 2.76, Si 2.94", "next_site_eV": 0.73, "neighbours_there_Å": "O 1.92, O 1.94, O 2.38, Si 2.60, Si 2.66, O 2.80", "guest_moves_Å": 2.3, "film's_largest_move_Å": 2.5, "lesser_sites_passed": 4}, {"top_eV": 3.32, "neighbours_at_the_top_Å": "O 1.92, O 1.93, O 2.08, O 2.21", "next_site_eV": 0.68, "neighbours_there_Å": "O 1.86, O 1.89, O 1.89, Si 2.52", "guest_moves_Å": 2.4, "film's_largest_move_Å": 1.7, "lesser_sites_passed": 2}, {"top_eV": 4.13, "neighbours_at_the_top_Å": "O 1.73, O 1.89, Si 2.53, Si 3.26", "next_site_eV": 1.72, "neighbours_there_Å": "O 1.72, O 1.92, O 2.29, Si 2.52, O 2.95", "guest_moves_Å": 3.3, "film's_largest_move_Å": 2.4, "lesser_sites_passed": 7}, {"top_eV": 3.78, "top_is": "the highest point of a pull or a band, as no saddle converged", "neighbours_at_the_top_Å": "O 1.90, O 1.97, O 2.12, Si 2.50", "next_site_eV": 1.61, "neighbours_there_Å": "O 1.91, O 1.93, Si 2.54, Si 2.57", "guest_moves_Å": 0.5, "film's_largest_move_Å": 3.4, "lesser_sites_passed": 1}, {"top_eV": 3.94, "neighbours_at_the_top_Å": "O 1.79, Si 2.55", "next_site_eV": 1.14, "neighbours_there_Å": "O 1.95, O 1.96, O 2.12, Si 2.50, Si 2.63", "guest_moves_Å": 3.6, "film's_largest_move_Å": 1.6, "lesser_sites_passed": 3}, {"top_eV": 3.47, "top_is": "the highest point of a pull or a band, as no saddle converged", "neighbours_at_the_top_Å": "O 1.86, O 2.25, Si 2.55, O 2.70", "next_site_eV": 1.98, "neighbours_there_Å": "O 1.93, O 1.93, O 2.35, O 2.66, Si 2.66, Si 2.67", "guest_moves_Å": 3.5, "film's_largest_move_Å": 1.7, "lesser_sites_passed": 3}], "film's_bonds_changed_at_the_end": {"broken": {"Si–O": 2}, "made": {"Si–O": 3}}, "lasting_change_in_the_film_eV": 0.0}}, "cell 2": {"search": "793 pulls (265 of them drawing together atoms of the film that had lost a bond) and 18 bands met 441 sites and 45 converged saddles, in 32,085 force calls, of which the last 496 gained little or nothing.", "barrier_eV": {"r²SCAN": 3.99, "r²SCAN+rVV10": 4.0, "PBEsol": 3.8, "HSE06": 4.0, "DD-PBE0": 4.31}, "r²SCAN": {"lowest_site": {"film's_bonds_changed": {"broken": {"Si–O": 5}, "made": {"Si–Si": 1, "Si–O": 1}}, "neighbours_Å": "O 1.89, O 1.93, O 1.93, O 1.94, O 2.37, Si 2.75", "guest's_Bader_charge_e": 2.76, "cell's_moment_μB": 1.0, "guest's_Hirshfeld_moment_μB": 0.18, "highest_filled_level": {"over_the_film's_valence_edge_eV": 3.57, "share_on_the_guest": 0.16}, "lowest_empty_level": {"over_the_film's_valence_edge_eV": 5.03, "share_on_the_guest": 0.36}, "film's_strain_energy_eV": 18.23, "atoms_within_3.6_Å_of_the_guest_xyz": "O 1.06 -0.74 -1.38; O 0.91 0.79 1.50; O 0.19 1.69 -0.91; O -1.75 -0.37 -0.75; O -1.66 -0.16 1.68; Si 0.60 -2.49 0.99; Si -2.79 -0.30 0.45; Si 2.10 -0.30 -2.54; Si 1.06 0.55 3.09; Si 1.19 2.48 -1.90; O 2.24 1.34 -2.47"}, "highest_top": {"distance_from_the_lowest_site_Å": 9.2, "film's_bonds_changed_since_then": {"broken": {"Si–O": 3, "Si–Si": 1}, "made": {"Si–O": 5}}, "neighbours_Å": "O 1.71, O 2.28, O 2.33, Si 2.48", "guest's_Bader_charge_e": 1.45, "cell's_moment_μB": 1.0, "guest's_Hirshfeld_moment_μB": 0.88, "highest_filled_level": {"over_the_film's_valence_edge_eV": 3.76, "share_on_the_guest": 0.55}, "lowest_empty_level": {"over_the_film's_valence_edge_eV": 5.09, "share_on_the_guest": 0.57}, "film's_strain_energy_eV": 9.79, "atoms_within_3.6_Å_of_the_guest_xyz": "O 0.20 -1.11 1.28; O 1.15 1.95 -0.21; O 1.70 -0.02 -1.59; Si 0.39 -1.15 -2.16; Si 1.72 1.58 -1.74; Si -2.18 -0.69 -2.38; O 0.55 1.96 -2.78; O 0.73 2.55 2.20; Si 0.94 3.27 0.79; O 0.75 -2.75 -2.04; O -2.51 -0.79 2.35"}, "hops": [{"top_eV": 3.28, "top_is": "the highest point of a pull or a band, as no saddle converged", "neighbours_at_the_top_Å": "O 1.91, O 1.93, O 2.01, O 2.48, Si 2.77", "next_site_eV": 0.92, "neighbours_there_Å": "O 1.70, O 2.32, O 2.48, Si 2.59, Si 2.63", "guest_moves_Å": 2.9, "film's_largest_move_Å": 3.5, "lesser_sites_passed": 6}, {"top_eV": 3.85, "neighbours_at_the_top_Å": "O 1.70, O 2.38, O 2.49, Si 2.54, O 2.71", "next_site_eV": 1.26, "neighbours_there_Å": "O 1.87, O 1.93, O 1.97, O 2.31, Si 2.54", "guest_moves_Å": 2.4, "film's_largest_move_Å": 2.7, "lesser_sites_passed": 1}, {"top_eV": 3.77, "neighbours_at_the_top_Å": "O 1.94, O 2.09, Si 2.35, O 2.73", "next_site_eV": 1.21, "neighbours_there_Å": "O 1.92, O 1.95, O 1.98, Si 2.54, Si 2.84", "guest_moves_Å": 2.4, "film's_largest_move_Å": 2.5, "lesser_sites_passed": 3}, {"top_eV": 3.17, "neighbours_at_the_top_Å": "O 1.98, O 2.33, Si 2.37, O 2.50, O 2.76", "next_site_eV": 0.74, "neighbours_there_Å": "O 1.88, O 1.95, Si 2.58, Si 2.67, O 2.95", "guest_moves_Å": 3.3, "film's_largest_move_Å": 1.7, "lesser_sites_passed": 3}, {"top_eV": 3.61, "neighbours_at_the_top_Å": "O 1.95, O 2.13, Si 2.45, O 2.50", "next_site_eV": 1.68, "neighbours_there_Å": "O 1.71, O 2.31, O 2.34, Si 2.52, Si 2.58, O 2.87", "guest_moves_Å": 4.3, "film's_largest_move_Å": 2.1, "lesser_sites_passed": 5}, {"top_eV": 3.99, "neighbours_at_the_top_Å": "O 1.71, O 2.28, O 2.33, Si 2.48", "next_site_eV": 3.58, "neighbours_there_Å": "O 1.75, O 2.33, O 2.55, O 2.94", "guest_moves_Å": 2.4, "film's_largest_move_Å": 1.4, "lesser_sites_passed": 1}], "film's_bonds_changed_at_the_end": {"broken": {"Si–O": 3, "Si–Si": 1}, "made": {"Si–Si": 1, "Si–O": 5}}, "lasting_change_in_the_film_eV": -4.58}}}, "doubts": ["Some of these results are doubtful; see the notes after them."], "notes_on_the_results": {"doubts": ["The search in cell 2 was still finding lower chains or sites near its end."]}, "run_times": ["further relaxations at one charge, in r²SCAN at the searches' cutoff, in our DFT code, 2 runs (109 atoms): 129 to 178 s each on one H100.", "a stretch of the search for hops, in r²SCAN at the searches' cutoff, in our DFT code, 7 runs (109 atoms): 90 to 4,233 s each on one H100.", "searches for saddles and their ends with a learned potential, and not DFT, 4 runs (109 atoms): 565 to 819 s each on one shared H100.", "saddles from proposed paths, in r²SCAN at the searches' cutoff, in our DFT code (109 atoms): 550 s on one H100.", "bands that could complete a lower chain, in r²SCAN at the searches' cutoff, in our DFT code (109 atoms): 223 s on one H100.", "single points in r²SCAN, with the search for lower states, in our DFT code, 7 runs (108 to 109 atoms): 59 to 2,362 s each on 8 vCPUs (AMD EPYC 9755).", "single points in r²SCAN, then r²SCAN+rVV10, then PBEsol, with the search for lower states, in our DFT code, 6 runs (109 atoms): 329 to 549 s each on 8 vCPUs (AMD EPYC 9755).", "single points in HSE06, then DD-PBE0, with the search for lower states, in our DFT code, 6 runs (109 atoms): 37 to 58 s each on one H100.", "relaxations of the film with the guest taken out, in r²SCAN at the searches' cutoff, in our DFT code, 2 runs (108 atoms): 335 to 536 s each on 4 vCPUs (AMD EPYC 9755)."]}